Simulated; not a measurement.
{"formula": "Ba4CeMn3O12", "space_group": "R-3m", "property": "band gap and magnetic moments under pressure", "method": {"name": "r²SCAN+U (U = 1 eV on Ce and 1.7 eV on Mn), from cells of slightly less and more volume with the shape and atoms relaxed, at 0 K", "program": "dft", "known_error": "In our tests of r²SCAN on nine mostly stiff crystals without moments, the gap's dE/d ln V was on average 1.0 eV from the measured one and its dE/dP 7 meV per GPa, though a soft crystal's error per GPa can be many times that, and those tests say nothing of a magnet's slopes."}, "notes": ["The remaining notes are on the crystal's structure and ground state.", "In our tests on oxides, the gap in r²SCAN with a U missed measured ones by 0.5 eV on average, and was about as often too wide as too narrow.", "r²SCAN+U can choose the wrong magnetic order, or give one to a crystal that really has none."], "structure": {"cell": {"a": 5.815, "c": 28.768}, "sites": [["Ba", "6c", 0, 0, 0.1311], ["Ba", "6c", 0, 0, 0.2816], ["Ce", "3a", 0, 0, 0], ["Mn", "3b", 0, 0, 0.5], ["Mn", "6c", 0, 0, 0.4133], ["O", "18h", 0.1463, 0.8537, 0.4581], ["O", "18h", 0.1558, 0.8442, 0.6218]], "relaxed_in": "r²SCAN+U (U = 1 eV on Ce and 1.7 eV on Mn)", "starting_structure": "a measured one from the Crystallography Open Database"}, "values": {"gap_slope_with_pressure_meV_per_GPa": 38.7, "gap_slope_with_log_volume_eV": -4.81, "least_direct_gap_slope_with_log_volume_eV": -4.81, "log_moment_slope_with_log_volume": 0.36, "hydrostatic_bulk_modulus_GPa": 124}, "ground_state": {"method": "r²SCAN+U", "program": "dft", "energy_above_hull_meV_per_atom": 0, "band_gap_eV": 2.5, "magnetic_order": "antiferromagnetic"}, "notes_on_the_results": {"notes": ["With 2% less and more volume (steps of 0.02 in ln V), and the shape and atoms relaxed, in the same magnetic order, the pressure changes by +2.60 and −2.37 GPa, which is a bulk modulus of 124 GPa. Each 1% of volume changes a by 0.36% and c by 0.28%.", "The r²SCAN+U gap changes by +98 meV when squeezed and by −95 meV when stretched, so dE/d ln V is −4.81 eV and dE/dP is 38.7 meV per GPa.", "The gap stays direct, so the least direct gap has nearly the same slope.", "The integral of the spin density's size, which is 0.50 μB per atom, changes by −0.72% when squeezed and by +0.73% when stretched, so d ln m/d ln V is 0.36."]}, "run_times": {"this_property": ["r²SCAN+U relaxation in a fixed cell, 7 runs (40 atoms, 80 k-points, spin-polarised): from 5.2 min (4 steps) to 12 min (8 steps) on 16 vCPUs (AMD EPYC), summing to 60 min.", "r²SCAN+U single point with band energies, 3 runs (40 atoms, 80 k-points, bands at 26 k-points, spin-polarised): 89 s to 1.9 min each on 16 vCPUs (AMD EPYC), summing to 5.3 min.", "Together these used 17 vCPU-hours."]}}